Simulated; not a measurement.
{"formula": "Ac2AgPuO8", "space_group": "P-1", "property": "band gap", "method": {"name": "HSE06, without phonons or spin–orbit coupling", "program": "dft", "known_error": "We have no test on such magnets, and in our tests on four magnetic dioxides of actinides HSE06 missed the measured gap by 0.3 eV on average."}, "notes": ["The least direct gap is taken within one spin.", "Spin–orbit coupling, which is left out, splits a partly filled f shell, and may change this gap markedly.", "Coordinates of k are in the reciprocal axes of the conventional cell.", "The remaining notes are on the crystal's structure and ground state.", "A partly filled 5f shell has several states in r²SCAN, and a calculation can end in one that is up to 0.1 eV per atom above the lowest, with another gap and another ranking of the magnetic orders.", "r²SCAN puts the filled 5f levels of plutonium too high and the empty ones too low, so the real gap may be much wider than r²SCAN's, as it was by 1.5 to 2 eV in our tests of three dioxides.", "r²SCAN can choose the wrong magnetic order, or give one to a crystal that really has none."], "caution": "The crystal's structure or ground state is in some doubt; see the notes after the results.", "values": {"band_gap_eV": 2.29, "gap_type": "indirect", "valence_top_at": "zone-boundary point k = (0.5, 0.5, 0)", "conduction_bottom_at": "zone-boundary point k = (0.5, 0.5, 0.5)", "least_direct_gap_eV": 2.32, "least_direct_gap_at": "zone-boundary point k = (0.5, 0.5, 0.5)", "band_gap_with_spin_orbit_eV": null}, "structure": {"cell": {"a": 4.621, "b": 5.386, "c": 7.84, "alpha": 80.18, "beta": 85.26, "gamma": 81.03}, "sites": [["Ag", "1a", 0, 0, 0], ["Ac", "2i", 0.4562, 0.4289, 0.7664], ["Pu", "1b", 0, 0, 0.5], ["O", "2i", 0.0234, 0.1784, 0.7504], ["O", "2i", 0.1098, 0.2754, 0.3452], ["O", "2i", 0.3414, 0.7458, 0.9548], ["O", "2i", 0.3782, 0.7915, 0.4976]], "relaxed_in": "r²SCAN", "starting_structure": "a calculated one from the Alexandria database"}, "ground_state": {"method": "r²SCAN", "program": "dft", "energy_above_hull_meV_per_atom": 62, "band_gap_eV": 1.17, "band_gap_with_spin_orbit_eV": 1.1, "magnetic_order": "ferromagnetic", "kind_of_order_is_decided_in_this_method": false}, "notes_on_the_results": {"notes": ["Both edges belong to the majority spin.", "HSE06 with spin–orbit coupling isn't set up here for magnets. The change that the coupling makes in r²SCAN would leave a gap of 2.21 eV, but what it does to this partly filled shell there needn't hold in HSE06.", "The remaining notes are on the crystal's structure and ground state.", "The ground state's moments on plutonium are the spins alone, without the orbital moments that spin–orbit coupling brings. The real moments on plutonium, and their order, may be quite different, or they may vanish.", "The magnetic order is undecided, since the lowest states are too close to rank with confidence.", "The gap depends on the order: in r²SCAN and on the same k-points, another state, with opposed spins and no net moment, has a gap that is 0.07 eV wider."]}, "run_times": {"this_property": ["HSE06 single point with band energies, 2 runs (12 atoms, 50 k-points, bands at 7 k-points, spin-polarised): 4.1 to 5.3 min each on 32 vCPUs (AMD EPYC).", "PBEsol+U single point, 2 runs (12 atoms, 18 k-points, spin-polarised): 8 to 9 s each on 4 vCPUs (AMD EPYC).", "PBEsol+U search for the lowest filling of the orbitals (12 atoms, 18 k-points, spin-polarised, light settings): 12 s on 4 vCPUs (AMD EPYC).", "Together these used 5.0 vCPU-hours."]}}